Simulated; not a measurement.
{"material": "amorphous Al₅₂Ca₃₅Si₁₃ oxide", "nominal_atomic_percent": {"Al": 21.76, "Ca": 14.64, "O": 58.16, "Si": 5.44}, "how_its_cells_were_made": "The learned potential PET-MAD-S 1.6 cooled 6 melts of about 101 atoms (starting temperature 3200 to 3800 K) at 71 to 83 K/ps, with its pressure corrected to DFT's, to 45% of their starting temperature, and then to 300 K in a few ps. VASP, in r²SCAN+rVV10 without spin, then relaxed each glass's atoms and volume at 0 K. Springs kept the hot anions from pairing. So fast a quench leaves more disorder than a real glass has, and the composition may really crystallise or unmix.", "cell": "Number 3 of 6. One cell's values scatter about the glass's.", "atoms_in_the_cell": {"Al": 22, "Ca": 15, "O": 58, "Si": 5}, "structure": {"method": "A learned potential's quench, last relaxed in r²SCAN+rVV10 by our DFT code.", "cubic_cell_side_angstrom": 10.942, "positions_angstrom": {"Al": [[10.72, 0.12, 1.22], [1.42, 6.43, 10.88], [5.05, 2.22, 1.19], [0.79, 5.16, 2.55], [1.47, 4.3, 5.33], [8.88, 10.2, 8.22], [1.07, 3.33, 9.56], [6.46, 4.46, 1.99], [9.81, 1.99, 7.95], [3.98, 6.65, 9.11], [0.3, 9.93, 3.73], [7.06, 2.61, 7.29], [6.87, 5.47, 9.09], [4.84, 8.23, 6.38], [7.54, 8.32, 10.28], [1.82, 2.25, 1.45], [9.04, 8.58, 3.16], [5.27, 3.56, 9.67], [7.72, 7.61, 7.25], [3.2, 1.0, 10.07], [5.09, 10.13, 0.96], [10.2, 8.6, 6.21]], "Ca": [[5.84, 7.76, 3.36], [0.75, 6.59, 8.03], [9.3, 5.04, 6.12], [3.63, 10.56, 4.08], [1.93, 7.34, 4.81], [6.96, 10.44, 5.52], [2.45, 8.85, 1.29], [10.03, 2.5, 3.16], [8.52, 2.59, 10.55], [7.83, 0.17, 2.22], [5.94, 5.54, 5.57], [3.87, 4.19, 3.47], [5.34, 10.13, 8.68], [4.23, 1.4, 6.64], [1.59, 10.32, 7.64]], "O": [[2.23, 0.73, 5.64], [10.23, 5.09, 3.5], [0.18, 7.46, 10.13], [4.52, 9.24, 2.35], [10.77, 0.43, 4.58], [7.87, 5.63, 4.45], [10.34, 3.0, 9.28], [5.88, 0.71, 1.37], [8.74, 7.07, 2.4], [0.98, 8.45, 6.59], [8.2, 4.48, 2.04], [4.55, 3.42, 7.99], [10.03, 9.89, 2.39], [5.9, 3.05, 2.98], [0.56, 9.92, 0.13], [1.85, 9.23, 3.51], [5.46, 5.63, 2.76], [9.41, 7.22, 6.97], [3.6, 10.57, 0.15], [7.9, 1.64, 4.0], [0.58, 2.83, 5.0], [0.14, 1.16, 7.1], [3.16, 3.94, 5.86], [9.0, 9.88, 6.51], [7.52, 9.34, 3.5], [7.62, 6.61, 10.12], [6.97, 3.6, 8.92], [2.91, 7.24, 10.37], [6.59, 8.07, 5.99], [4.51, 2.13, 10.37], [5.16, 5.4, 9.62], [1.08, 0.82, 2.14], [1.94, 3.25, 8.04], [8.76, 2.93, 6.93], [5.36, 1.06, 4.55], [0.78, 3.57, 1.85], [8.79, 0.87, 8.86], [9.02, 9.06, 10.86], [7.18, 5.91, 7.44], [10.29, 8.5, 4.44], [9.46, 1.32, 1.16], [1.94, 5.16, 3.87], [10.46, 9.54, 8.72], [3.48, 2.53, 1.96], [0.57, 5.42, 6.23], [6.05, 3.61, 0.51], [4.21, 7.14, 5.17], [6.34, 3.23, 5.66], [3.35, 0.36, 8.49], [7.59, 8.92, 8.53], [6.38, 1.01, 7.4], [3.05, 5.71, 7.9], [1.26, 6.56, 1.65], [6.17, 9.24, 10.84], [1.23, 4.97, 10.04], [4.58, 9.92, 6.14], [1.8, 2.02, 10.59], [4.68, 7.93, 8.13]], "Si": [[0.74, 1.31, 5.58], [6.43, 2.24, 4.31], [10.51, 8.94, 10.23], [3.18, 4.13, 7.51], [8.74, 5.62, 3.09]]}}, "density": {"method": "The volume that VASP's r²SCAN+rVV10 gave after the learned potential's quench.", "known_error": "It was 4% from the measured density (root mean square) in 45 oxide glasses and dense films.", "g_per_cm3": 2.87}, "thermal_conductivity": {"method": "Calculated by the harmonic theory of Allen and Feldman, in r²SCAN+rVV10 without spin, by our plane-wave PAW DFT code. That relaxed the cell's atoms again at its volume, to 0.003 eV/Å, and found its force constants by perturbation theory, at 500 eV and Γ. They were interpolated to 4×4×4 wavevectors, with the long-ranged forces of the Born charges. A mode's diffusivity sums its couplings to the others by the heat flux, and we gave that sum's delta function a Gaussian's standard deviation of 1.3 meV, which is four spacings of the lower half of the modes. The modes have Bose–Einstein statistics, and the structure is frozen at every temperature. Anharmonicity, the long free paths of sound waves, any electrons' heat and a film's interfaces are left out.", "known_error": "It usually reads low, and it failed its check on films. For about 55 bulk oxide glasses at room temperature, it gave a median 0.8 of the measured value, and 0.65 to 1.1 for eight in ten. About a quarter of those were measured as diffusivities, which we multiplied by our own heat capacities. For 19 oxide and nitride films the median was 0.8 too, but that range was 0.5 to 1.6, and it predicted the changes between one laboratory's films no better than assuming none. In–Zn and In–Ga–Zn oxides read 0.45 to 0.75, and no oxide of Hf or Zr could be checked. Other temperatures are nearly unchecked, and the cold values can be much lower still, as Si₃N₄'s was at 100 K.", "at_300_k_w_per_m_k": 1.04, "along_x_y_and_z_at_300_k_w_per_m_k": [1.08, 1.03, 1.01], "by_temperature_w_per_m_k": {"100 K": 0.523, "150 K": 0.735, "200 K": 0.875, "250 K": 0.97, "300 K": 1.04, "400 K": 1.12, "500 K": 1.17, "600 K": 1.2}}, "dielectric_response": {"method": "Perturbation theory in r²SCAN+rVV10 by our DFT code, on a shifted 2×2×2 mesh, with the ions' part from the harmonic modes at Γ. One soft mode can dominate that part in a cell.", "known_error": "These weren't themselves checked against measurements. In 356 oxide cells both constants were a median 2% above those of a method in VASP, whose static constant erred by about 25% against measured oxides. That one was 1.6 to 1.8 times too high for five of nine films with much La or Zr, and only 0.4 to 0.6 of the four highest measured constants, those of Nb₂O₅, SrTa₂O₆, LaLuO₃ and a bismuth borate.", "electronic_dielectric_constant": 2.75, "static_dielectric_constant": 9.18, "mean_born_charges_e": {"Al": 2.57, "Ca": 2.34, "O": -1.84, "Si": 2.98}}, "run_times": ["r²SCAN+rVV10 relaxation, perturbation theory with a field and Allen–Feldman sums in our DFT code (100 atoms): 426 s on 16 vCPUs (AMD EPYC)."]}